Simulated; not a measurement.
{"formula": "PaVI6", "space_group": "P-31m", "property": "refractive index and optical absorption", "method": {"name": "r²SCAN+U+rVV10 by independent particles, moved to HSE06's gap, without excitons, local fields, phonons or spin–orbit coupling", "program": "dft", "known_error": "We have no test on magnets, and in our tests on 54 other crystals with direct gaps over 1.2 eV, it missed the refractive index measured below the gap by 3% on average."}, "notes": ["Spin–orbit coupling, which is left out, splits a partly filled f shell, and may change the gap and this spectrum markedly.", "HSE06 can hold up moments and open a false gap in a compound that is really a metal, as many with one d electron or a mixed valence are.", "The onsets share the error of HSE06's gap. We have no test on such magnets, and in our tests on four magnetic dioxides of actinides HSE06 missed the measured gap by 0.3 eV on average.", "The remaining notes are on the crystal's structure and ground state.", "Few compounds of Pa have been made, so a missing competing phase is likelier than usual.", "A partly filled 5f shell has several states in r²SCAN, and a calculation can end in one that is up to 0.1 eV per atom above the lowest, with another gap and another ranking of the magnetic orders.", "r²SCAN puts the filled 5f levels of protactinium too high and the empty ones too low, so the real gap may be much wider than r²SCAN's, as it was by 1.5 to 2 eV in our tests of three dioxides.", "With spin–orbit coupling a gap in r²SCAN+U+rVV10 is usually too narrow, so it needn't be nearer the real one than the gap without.", "r²SCAN+U+rVV10 can choose the wrong magnetic order, or give one to a crystal that really has none."], "caution": "Some of these results are doubtful; see the notes after them.", "structure": {"cell": {"a": 7.289, "c": 7.098}, "sites": [["Pa", "1a", 0, 0, 0], ["V", "1b", 0, 0, 0.5], ["I", "6k", 0.3237, 0, 0.2671]], "relaxed_in": "r²SCAN+U+rVV10 (U = 1 eV on V)", "starting_structure": "a guess, made by putting other elements into another crystal's structure, and relaxing or resizing it with learned potentials"}, "values": {"refractive_index_at_long_wavelengths": 2.08, "electronic_permittivity": 4.31, "refractive_index_at_589_nm": 2.16, "refractive_index_at_589_nm_by_polarisation": {"across c": 2.1, "along c": 2.27}, "birefringence_at_long_wavelengths": 0.129, "birefringence_at_589_nm": 0.166, "abbe_number": null, "onset_of_direct_absorption_at_1_per_μm_eV": 2.49, "onset_above_band_gap_eV": 0.06, "onset_of_direct_absorption_at_10_per_μm_eV": 3.93, "direct_absorption_at_589_nm_per_μm": 0, "efficiency_of_an_ideal_solar_cell_0.5_μm_thick_by_direct_absorption_percent": 4.5}, "ground_state": {"method": "r²SCAN+U+rVV10", "program": "dft", "energy_above_hull_meV_per_atom": 4, "magnetic_order": "ferromagnetic", "kind_of_order_is_decided_in_this_method": false}, "notes_on_the_results": {"notes": ["Every transition is moved up by 1.40 eV, which makes the least direct gap 2.47 eV, as in HSE06. The band gap in HSE06 is 2.43 eV, and without phonons nothing is absorbed between the two.", "The transition across r²SCAN+U+rVV10's least direct gap, at A, is forbidden or nearly so: its Kane energy 2|p|²/m is under 0.01 eV. The first transition at that point whose mean Kane energy is 1 eV or more lies 2.13 eV higher.", "Some polarisation reaches 1 per μm at 2.47 eV, and each has done so by 3.23 eV. But they don't all reach it at once until 3.46 eV. By axis, it is first reached at 3.23 eV across c and 2.47 eV along c.", "Up to 9 eV, the mean ε₂, smoothed by 0.1 eV, has peaks of 1.1 at 4.0 eV, 5.3 at 5.9 eV and 5.1 at 6.5 eV.", "The mean index rises by 0.0493 from 656 to 486 nm, for an Abbe number of 23.5, which doesn't count, since the crystal absorbs at or near those wavelengths.", "Sunlight (AM1.5G) offers 7.1 mA/cm² above the band gap of 2.43 eV, of which a film 500 nm thick on a mirror, with no reflection at its front, absorbs 2.3. With only the radiative loss of a perfect absorber with that gap, a film's efficiency would be 4.5%. That is as uncertain as the absorption near the edge.", "The shift exceeds the gap that it corrects, so the strength of the absorption near the edge is uncertain. Where that absorption is strong, the index is uncertain too, even at long wavelengths. In a magnet one shift for all transitions is crude, and those within an ion's own shell, which colour many such crystals, are missing. Local fields would lower the index and the absorption most for light polarised perpendicular to its chains. With Pa, spin–orbit coupling could lower the edge by anything from almost nothing to about 1.2 eV, and no value from this spectrum is corrected for that. If p, d or f levels of Pa and I form a band edge, spin–orbit coupling mixes them, which can brighten a weak or forbidden transition, though not one that parity forbids, and can shrink the spread between polarisations. r²SCAN+U+rVV10 misplaces the f levels of Pa, so the transitions from or to them are unreliable.", "HSE06's run for the gap ends with other moments than the ground state's: the net moment per formula unit goes from 4.00 to 2.00 μB and some moments are opposed to the others.", "The remaining notes are on the crystal's structure and ground state.", "The crystal's relaxation began in space group C2/m with 8 atoms in the primitive cell, and ended within 0.03 Å of the higher symmetry of space group P-31m.", "The ground state's moments on protactinium are the spins alone, without the orbital moments that spin–orbit coupling brings. The real moments on protactinium, and their order, may be quite different, or they may vanish.", "The magnetic order is undecided, since the lowest states are too close to rank with confidence."]}, "run_times": {"this_property": ["HSE06 single point with band energies, 2 runs (8 atoms, 3×3×3 k-mesh, bands at 8 k-points, spin-polarised): 2.7 to 4.4 min each on 16 vCPUs.", "PBEsol+U single point, 2 runs (8 atoms, 8 k-points, spin-polarised): 11 to 87 s each on 4 vCPUs (Intel Xeon).", "PBEsol+U search for the lowest filling of the orbitals (8 atoms, 8 k-points, spin-polarised, light settings): 2.5 min on 4 vCPUs (Intel Xeon).", "r²SCAN+U+rVV10 single point with independent-particle optics, 2 runs (8 atoms, 128 k-points, spin-polarised): 66 s (1 k-point for the optics, 32 empty bands) and 6.1 min (72 empty bands, k·p interpolation between the k-points) on 16 vCPUs.", "Together these used 4.1 vCPU-hours."]}}